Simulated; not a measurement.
{"formula": "MoCoSi", "space_group": "Pnma", "property": "magnetic ground state among collinear orders", "method": {"name": "r²SCAN", "program": "dft", "known_error": "On metals of V to Ni other than oxides and halides in our tests, it told rightly whether a magnet has a net moment or is an antiferromagnet in 82 of 96, made strong magnets' net moments 14% too large on average, and gave moments to 13 of 22 that have no magnetic order. Its competing phases and elements may have used any of our builds. Put on one zero, their energies agreed within 0.13 meV per atom in nine of ten, but about one magnetic run in fifty ended in another state."}, "notes": ["The moments are spins alone, and a site's is that within a sphere whose radius is about 0.4 of its atom's shortest bond.", "The polarisation is averaged over about 0.1 eV.", "Moments that are too large can reverse the polarisation's sign, as they do in iron.", "r²SCAN puts the magnetic metals Cr, Fe and Co too low in energy beside many of their compounds, so one that has been made can seem unstable, most of all where that element is among its competing phases.", "In our tests r²SCAN made most magnetic metals' net moments too large, a few by over half. A weak moment can be several times too large, and even a large one may not be real."], "caution": "Some of these results are doubtful; see the notes after them.", "structure": {"cell": {"a": 6.003, "b": 3.618, "c": 6.879}, "sites": [["Mo", "4c", 0.022, 0.25, 0.1785], ["Co", "4c", 0.1442, 0.25, 0.563], ["Si", "4c", 0.2726, 0.25, 0.8811]], "relaxed_in": "r²SCAN", "starting_structure": "a calculated one from the Open Quantum Materials Database"}, "values": {"magnetic_order": "ferromagnetic", "kind_of_order_is_decided_in_this_method": true, "net_moment_μB_per_formula_unit": 0.89, "magnetisation_T": 0.28, "site_moments_μB": {"Mo": 0.26, "Co": 0.66}, "spin_polarisation_at_fermi_level_percent": 34, "list_of_orders": [{"order": "parallel spins", "energy_meV_per_magnetic_atom": 0}, {"order": "spins opposed in none of the Co–Co pairs at 2.65 Å, all of the Co–Mo pairs at 2.81 Å and none of the Mo–Mo pairs at 3.06 Å", "energy_meV_per_magnetic_atom": 7.8}, {"order": "spins opposed in half of the Co–Co pairs at 2.65 Å, 2/3 of the Co–Mo pairs at 2.81 Å and half of the Mo–Mo pairs at 3.06 Å", "energy_meV_per_magnetic_atom": 16.2}, {"order": "spins opposed in all of the Co–Co pairs at 2.65 Å, 1/3 of the Co–Mo pairs at 2.81 Å and all of the Mo–Mo pairs at 3.06 Å (0.3 μB on Co)", "energy_meV_per_magnetic_atom": 25}]}, "ground_state": {"method": "r²SCAN", "program": "dft", "energy_above_hull_meV_per_atom": 19}, "notes_on_the_results": {"notes": ["By their coarse meshes of k-points, the list's energies can be several meV off.", "The crystal lies 19 meV per atom above another structure of this formula, one from our own calculations in space group Cmcm.", "This is the lowest state found from 53 collinear starts. The list's distances and energies, per Co, are from rougher runs with fewer k-points, on the structure relaxed from parallel spins. The list leaves out further states, from +22 up."]}}